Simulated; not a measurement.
{"material": "P6₃/mmc CuS(0001) on P6₃/mcm Ti₅Si₃(0001)", "family": "joints between two conductors", "design": {"substrate": "Ti5Si3", "film": "CuS", "fit": 1}, "method": "One abrupt interface between two stoichiometric slabs in vacuum, at 0 K, with the film strained to the substrate. Indices are on the axes of each space group's standard setting. Each crystal was relaxed beforehand in r²SCAN+rVV10 in VASP. The learned potential PET-MAD ranked its faces and endings, and with D3 chose the arrangement, and but for magnetic metals and some other magnets set the film's thinning and inner displacements and each slab's far face, which DFT holds as they are. r²SCAN+rVV10 in our DFT code (PAW, 480 eV, dipole correction) relaxed up to 6 Å on each side of the interface, and the same atoms of each slab alone, for up to three pairs of endings. The values are those of the pair with the highest work of separation less the cost of its two cuts, which is the potential's less what the bare slabs gain in DFT.", "check_against_measurements": {"summary": "The works were compared with published values for 30 pairs. The 6 pairs of solid elements, whose values rest on estimated surface energies, were 0.27 J/m² off (root mean square), but the 24 of a metal on a carbide, nitride or boride, mostly measured as liquid drops and then raised by 28% (the median by which the solid metals' calculated surface energies exceed their liquids' measured surface tensions), were 1.3 J/m² too high on average, and their differences hardly beat predicting none (1.15 against 1.26 J/m²). The work functions of 41 faces, nearly all of elements, were 0.31 eV off, and 0.11 eV too low on average. Works between other compounds, and the distance, are unchecked. About a fifth of the library was added after this comparison: most of its magnets, ordered alloys and semimetals, every crystal of over 24 atoms, and those with Pr, Nd or a noble gas.", "properties": {"work of separation": {"bar": "missed, with an error in a change of 1.18 J/m², against a bar of 0.45 and 1.44 for predicting no change", "least_change_taken_as_resolved": "1.45 J/m²"}, "contact potential": {"bar": "missed, with an error in a change of 0.41 eV, against a bar of 0.30 and 0.82 for predicting no change", "least_change_taken_as_resolved": "0.45 eV"}}}, "warnings": ["Nothing tests how far the two crystals would react in time, or whether this interface could be grown. Other faces, endings or oxygen contents can give very different values."], "caution": "Some of these results are doubtful; see the notes after them.", "substrate": {"formula": "Ti5Si3", "space_group": "P6_3/mcm", "lattice_lengths_A": [7.44, 7.44, 5.104], "face": "(0001)", "cells_in_the_ending": 1, "outer_planes_before_relaxing": "Ti₂, Ti₃Si₃ at 1.3 Å, Ti₂ at 2.6 Å", "on_the_relaxed_bare_face": "each element's outermost atom lies at a depth of 0.0 Å for Ti and 1.1 Å for Si", "bare_work_function_eV": 2.91}, "film": {"formula": "CuS", "space_group": "P6_3/mmc", "lattice_lengths_A": [3.755, 3.755, 16.253], "face": "(0001)", "cells_in_the_ending": 1, "outer_planes_before_relaxing": "Cu, S at 0.7 Å, S at 2.8 Å", "on_the_relaxed_bare_face": "each element's outermost atom lies at a depth of 0.0 Å for Cu and 0.2 Å for S", "note": "The lattice lengths are the unstrained crystal's, and the bare levels the strained film's.", "bare_work_function_eV": 3.68}, "fit": "4 cells of CuS(0001) on 1 of Ti₅Si₃(0001), with [2-1-10] along [11-20], in 47.9 Å² and 88 atoms; the film is strained by −0.9% and −0.9% in the plane and +0.5% along its normal", "values": {"work_of_separation_J_per_m2": 3.87, "shortest_distance_across_A": 2.32, "contact_potential_eV": 0.76}, "standard_errors": {}, "definitions": {"work_of_separation_J_per_m2": "The energy to part the interface into two relaxed slabs, with the film still strained.", "shortest_distance_across_A": "The shortest distance between an atom of the substrate and one of the film.", "contact_potential_eV": "The film's work function less the substrate's, on the bare faces that join."}, "search": ["the learned potential PET-MAD, with D3's dispersion, relaxed 64 placings of 6 pairs of endings, and has a work of separation of 4.04 J/m² for this one", "Ti₅Si₃ ends, before relaxing and in one cell of its face, in Ti₂, Ti₃Si₃ at 1.3 Å, Ti₂ at 2.6 Å", "CuS ends, before relaxing and in one cell of its face, in Cu, S at 0.7 Å, S at 2.8 Å"], "other_endings": ["in the same DFT with Ti₅Si₃ ending in Ti, Ti₃Si₃ at 1.3 Å, Ti₂ at 2.6 Å (the cut goes through a plane of Ti₂, and leaves it partly filled, with Ti), which ranks 0.73 J/m² behind: contact potential +0.42 eV and work of separation 3.17 J/m², with a bare work function of 3.25 eV for Ti₅Si₃ and S–Ti nearest across (its joined cell's furthest atom, of Cu, moved 2.70 Å; less sure, for a rearranged joined cell and the start of a reaction or of mixing)", "in the same DFT with Ti₅Si₃ ending in Ti, Ti₃Si₃ at 1.3 Å, Ti₂ at 2.6 Å (the cut goes through a plane of Ti₂, and leaves it partly filled, with Ti) and CuS ending in CuS, Cu at 2.3 Å, which ranks 1.12 J/m² behind: contact potential +2.33 eV and work of separation 2.80 J/m², with a bare work function of 3.25 eV for Ti₅Si₃, a bare work function of 5.58 eV for CuS and Cu–Ti nearest across (its joined cell's furthest atom, of Cu, moved 1.58 Å; less sure, for a rearranged joined cell)"], "bonding": "shortest distance across 2.32 Å (S–Ti, the film's atom first); contacts within 1.17 times their covalent radii and 0.7 Å of both atoms' shortest: S–Ti 18.8 per nm² at 2.32–2.62 Å, S–Si 2.1 per nm² at 2.40 Å, Cu–Si 4.2 per nm² at 2.42–2.47 Å, Cu–Ti 12.5 per nm² at 2.56–3.01 Å", "structure": {"cell_A": [[7.44, 0.0, 0.0], [-3.72, 6.443, 0.0], [0.0, 0.0, 40.32]], "symbols": "Ti Ti Ti Si Si Si Ti Ti Ti Ti Ti Si Si Si Ti Ti Ti Ti Ti Si Si Si Ti Ti Ti Ti Ti Si Si Si Ti Ti Ti Ti Ti Si Si Si Ti Ti Cu S Cu S S Cu Cu S Cu S S Cu Cu S Cu S S Cu Cu S Cu S S Cu Cu S Cu S S Cu Cu S Cu S S Cu Cu S Cu S S Cu Cu S Cu S S Cu", "substrate_atoms": 40, "positions_from_the_learned_potential_A": [[-2.81, 4.87, 6.86], [5.63, 0.0, 6.86], [0.91, 1.57, 6.85], [-1.45, 2.51, 6.76], [2.9, 0.0, 6.76], [2.27, 3.94, 6.76], [-0.0, 4.3, 7.82], [3.72, 2.15, 7.82], [6.52, 1.6, 9.28], [-1.87, 6.44, 9.27], [2.8, 4.84, 9.28], [-2.25, 3.9, 9.24], [4.51, 0.0, 9.24], [1.47, 2.54, 9.24], [3.72, 2.15, 10.51], [-0.0, 4.29, 10.51], [4.65, 4.83, 11.79], [1.86, 6.44, 11.79], [0.93, 1.61, 11.79], [-1.46, 2.53, 11.79], [-0.8, 6.44, 11.79], [2.26, 3.92, 11.79], [-0.0, 4.29, 13.07], [3.73, 2.14, 13.07], [-0.91, 1.59, 14.29], [-1.88, 6.44, 14.33], [2.81, 4.85, 14.32], [5.19, 3.89, 14.34], [0.79, 6.44, 14.34], [1.47, 2.54, 14.32], [3.73, 2.13, 15.68], [-0.01, 4.28, 15.68], [4.67, 4.76, 16.89], [1.88, 6.44, 16.83], [0.92, 1.65, 16.78], [5.99, 2.48, 16.83], [-0.85, 6.43, 16.77], [2.28, 3.92, 16.73], [0.02, 4.31, 18.31], [3.66, 2.1, 18.34], [0.97, 0.92, 33.56], [2.83, 6.29, 33.54], [2.84, 6.29, 31.26], [-0.88, 2.0, 30.51], [-0.88, 2.0, 28.41], [0.98, 0.93, 27.7], [2.84, 6.3, 25.37], [0.98, 0.93, 25.37], [1.16, 1.01, 23.07], [-0.83, 1.98, 22.33], [5.41, 3.48, 19.01], [5.78, 0.36, 20.98], [4.69, 0.92, 33.56], [-0.89, 6.29, 33.54], [-0.88, 6.29, 31.26], [2.84, 2.0, 30.51], [2.84, 2.0, 28.41], [4.7, 0.93, 27.7], [-0.88, 6.3, 25.37], [4.7, 0.93, 25.37], [4.62, 0.97, 23.1], [2.92, 1.99, 22.05], [1.4, 2.52, 19.15], [1.5, 0.13, 18.77], [-0.89, 4.15, 33.56], [4.69, 3.07, 33.54], [4.7, 3.07, 31.26], [-2.74, 5.22, 30.51], [-2.74, 5.22, 28.41], [-0.88, 4.15, 27.7], [4.7, 3.08, 25.37], [-0.88, 4.15, 25.37], [-0.9, 4.18, 22.94], [-2.77, 5.26, 22.4], [4.03, 5.84, 20.45], [2.78, 4.8, 18.91], [2.83, 4.15, 33.56], [0.97, 3.07, 33.54], [0.98, 3.07, 31.26], [0.98, 5.22, 30.51], [0.98, 5.22, 28.41], [2.84, 4.15, 27.7], [0.98, 3.08, 25.37], [2.84, 4.15, 25.37], [2.88, 4.01, 23.05], [1.05, 5.19, 22.33], [0.89, 6.44, 19.1], [0.95, 3.09, 21.33]], "relaxed_positions_A": [[-2.81, 4.87, 6.86], [5.63, 0.0, 6.86], [0.91, 1.57, 6.85], [-1.45, 2.51, 6.76], [2.9, 0.0, 6.76], [2.27, 3.94, 6.76], [-0.0, 4.3, 7.82], [3.72, 2.15, 7.82], [6.52, 1.6, 9.28], [-1.87, 6.44, 9.27], [2.8, 4.84, 9.28], [-2.25, 3.9, 9.24], [4.51, 0.0, 9.24], [1.47, 2.54, 9.24], [3.72, 2.15, 10.51], [-0.0, 4.29, 10.51], [4.65, 4.83, 11.79], [1.86, 6.44, 11.79], [0.93, 1.61, 11.79], [-1.46, 2.53, 11.79], [-0.8, 6.44, 11.79], [2.26, 3.92, 11.79], [-0.0, 4.29, 13.07], [3.72, 2.14, 13.07], [-0.92, 1.59, 14.31], [-1.88, 6.44, 14.32], [2.8, 4.85, 14.32], [5.19, 3.9, 14.33], [0.78, 6.44, 14.35], [1.47, 2.54, 14.34], [3.74, 2.13, 15.69], [-0.01, 4.27, 15.69], [4.69, 4.75, 16.87], [1.84, 6.44, 16.81], [0.93, 1.64, 16.78], [6.0, 2.48, 16.93], [-0.84, 6.43, 16.79], [2.28, 3.92, 16.77], [0.04, 4.32, 18.35], [3.65, 2.11, 18.38], [0.98, 0.91, 33.76], [2.84, 6.28, 33.74], [2.85, 6.28, 31.46], [-0.87, 1.98, 30.71], [-0.87, 1.99, 28.61], [0.99, 0.91, 27.9], [2.85, 6.28, 25.57], [0.99, 0.91, 25.57], [1.14, 1.03, 23.25], [-0.85, 1.97, 22.44], [5.43, 3.48, 19.04], [5.82, 0.36, 21.05], [4.7, 0.91, 33.76], [-0.88, 6.28, 33.74], [-0.87, 6.28, 31.46], [2.85, 1.98, 30.71], [2.85, 1.99, 28.61], [4.71, 0.91, 27.9], [-0.87, 6.28, 25.57], [4.71, 0.91, 25.57], [4.65, 0.9, 23.27], [2.94, 1.95, 22.24], [1.39, 2.46, 19.2], [1.42, 0.12, 18.78], [-0.88, 4.13, 33.76], [4.7, 3.06, 33.74], [4.71, 3.06, 31.46], [-2.73, 5.2, 30.71], [-2.73, 5.21, 28.61], [-0.87, 4.13, 27.9], [4.71, 3.06, 25.57], [-0.87, 4.13, 25.57], [-0.9, 4.17, 22.6], [-2.78, 5.26, 22.59], [4.09, 5.79, 20.59], [2.89, 5.09, 18.8], [2.84, 4.13, 33.76], [0.98, 3.06, 33.74], [0.99, 3.06, 31.46], [0.99, 5.2, 30.71], [0.99, 5.21, 28.61], [2.85, 4.13, 27.9], [0.99, 3.06, 25.57], [2.85, 4.13, 25.57], [2.88, 3.97, 23.21], [1.07, 5.16, 22.39], [0.9, 6.45, 19.16], [1.04, 3.0, 21.46]], "largest_force_eV_per_A": 0.031}, "notes_on_the_results": {"warnings": ["The joined cell has rearranged, moving an atom of Cu in CuS by 2.9 Å, and another search could end elsewhere.", "The crystals have begun to react or mix, and the values include that. These atoms have lost at least half of their shortest bonds to their own crystal, and are bonded to the other: 2 S of CuS (from Cu to Ti) and 1 S of CuS (from S to Ti)."]}, "run_times": ["structure search with the learned potential PET-MAD and D3 (88 atoms): 242 s on 16 vCPUs (AMD EPYC).", "r²SCAN+rVV10 relaxation of a slab in our DFT code, 7 runs (40 to 88 atoms): 63 to 868 s each on 16 vCPUs (AMD EPYC, Intel Xeon).", "r²SCAN+rVV10 single point of a slab in our DFT code, 7 runs (40 to 88 atoms): 40 to 418 s each on 16 vCPUs (AMD EPYC, Intel Xeon)."]}